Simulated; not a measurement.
{"material": "amorphous SiO₂/largely crystalline HfO₂ with an oxide layer of Sm, at 10.9×10¹⁴ cations/cm²", "family": "thinner and thicker dipole layers between amorphous silica and largely crystalline hafnia", "design": {"dopant": "Sm", "codopant": null, "share": 50, "cations": 12}, "added_cations_1e14_per_cm2": {"Sm": 10.88}, "method": "Learned potentials made this structure. NEP89 quenched the two films, and PET-MAD relaxed them, and then, with every mass set to 25 u, melted the middle of the stack at 5000 K, held it at 3200 K for 4.5 ps, cooled it to 1400 K in 9 ps and then to 100 K, and relaxed it. r²SCAN in our DFT code at 500 eV (PAW, Γ point, dipole correction) then relaxed it for up to 12 steps, towards 0.12 eV/Å. Atoms tagged 0 stayed where the potentials put them, and those tagged 2 moved as one body. The undoped stacks' and crystalline oxides' values were calculated beforehand in our DFT code, with the same PAW files. A threshold shift is the vacuum step of a blank, which is the same stack with a layer of HfO₂, less this stack's. The learned potential is poor for open 4f shells, so it melted Y in place of Sm, and only the DFT relaxation tells the two apart. There Sm is trivalent, with its 4f electrons held in the core, so their levels are left out of the gap. The blank's layer has as many cations as this one. What HSE06 adds to the blank is taken from a blank with eight. No cell was tested for whether bonds still join the silica to the hafnia.", "check_against_measurements": "At this dose the method failed its check. With La, Al and Y, mean shifts from the blank were 0.37 V off, where predicting no shift gives 0.29, though the three came out in the measured order. From the stack with no layer, which wasn't the check's zero, they were 0.20 V off. The measured values were interpolated or scaled from other doses, and the other elements and quantities are unchecked at this one. No measured shift was compared for Sm.", "limits": "There is no silicon channel, gate metal or fixed charge, and the layer was put at the interface by hand. The potentials have no explicit long-range electrostatics. PET-MAD's energies favour large dipoles more than r²SCAN's do, so it probably exaggerates differences between layers. The slab's free faces can set its gap. The melt's height is fixed by an assumed volume for each oxide, which the added thickness mostly repeats.", "note": "This is one small glass. Its step scatters from glass to glass by 0.6 to 1.2 V, depending on the layer, so only the mean of many is a prediction. A state's shares are as our DFT code divides it among the atoms, and another division would give other shares.", "caution": "Some of these results are doubtful; see the notes after them.", "zero_of_the_shifts": "The blank only adds HfO₂ to HfO₂, which should shift nothing, yet its vacuum step lies 0.41 ± 0.05 V from that of the stack with no layer, for an unknown cause. So the zero of these shifts is unsure by about that much, and those from the blank were mostly more negative than the measured ones.", "threshold_shift_of_all_cells_V": {"mean": -0.687, "standard_error": 0.083, "cells": 125, "mean_from_the_stack_with_no_layer": -0.275}, "r2SCAN": {"vacuum_step_hafnia_less_silica_eV": -2.18, "slab_gap_eV": 3.402, "highest_filled_state_shares": {"Si": 0.04, "O": 0.94, "Hf": 0.0, "Sm": 0.02}, "lowest_empty_state_shares": {"Si": 0.0, "O": 0.39, "Hf": 0.61, "Sm": 0.0}, "threshold_shift_V": 0.454, "largest_force_left_eV_per_angstrom": 0.419, "dopants": {"Sm": {"effective_coordination_number": 5.65, "oxygen_bond_angstrom": 2.346, "share_of_its_oxygens_on_Si": 0.46, "share_of_its_oxygens_on_Hf": 0.46}}, "Si_O_Si_bridges": 40, "oxygens_on_one_Si": 16, "O_O_bonds": 0}, "structure_from_the_learned_potentials": {"cell_angstrom": [10.5, 10.5, 31.0], "elements": "Si Si O O O O Si Si O Si Si Si O O Si O O O O O Si Si Si O Si Si O O Si Si O Si O O O O O Si Si O O O O O O O O O O O Si O Si O O O Si O O O Si O O O O O O O O Si Si O O O O O O O O Hf Hf O Hf Hf O O Hf O O Hf Hf O O O Hf O O O O O O O Hf O O Hf Hf Hf Hf O O Hf Hf O O O Hf Hf O O O O O O Hf O O Hf Hf O O O O Hf O O Hf O O O Hf O Hf O O O O O Sm O O Sm Sm O Sm Sm O O Sm O Sm Sm O O O O Sm O O O Sm Sm Sm O", "tags": "010100010111011111010101011000001110111100011011101101011010000110011010122222112222222112211212121211111112222112212221112122121212211111221111111111111111111111111111111111", "positions_angstrom": [[0.085, 1.847, 6.38], [0.992, 7.971, 9.406], [5.733, 1.923, 9.043], [9.995, 4.887, 12.142], [9.48, 2.924, 5.749], [9.494, 8.159, 6.32], [8.336, 3.964, 6.376], [1.334, 8.462, 12.371], [6.788, 7.422, 6.091], [3.144, 3.558, 11.421], [6.752, 2.172, 10.333], [9.353, 9.559, 16.902], [6.843, 3.628, 5.802], [2.336, 9.271, 13.292], [5.325, 7.543, 11.135], [2.509, 5.053, 11.506], [4.493, 3.618, 12.376], [7.966, 9.887, 12.613], [8.656, 5.58, 6.272], [4.841, 8.262, 12.449], [0.212, 9.227, 6.672], [9.869, 5.325, 10.581], [4.4, 2.756, 8.648], [10.09, 0.566, 11.48], [8.275, 7.118, 6.752], [8.132, 7.5, 9.989], [1.408, 8.71, 10.795], [4.267, 8.167, 5.309], [3.259, 9.254, 6.059], [3.869, 7.798, 8.428], [1.657, 8.867, 5.948], [5.261, 3.991, 6.063], [0.537, 1.867, 14.3], [8.393, 5.98, 10.5], [0.223, 6.533, 9.816], [4.216, 2.88, 5.438], [5.229, 5.9, 11.115], [7.082, 0.718, 13.008], [5.757, 4.636, 11.971], [3.551, 3.259, 9.901], [1.594, 2.156, 5.831], [10.28, 0.24, 6.184], [2.362, 7.375, 8.856], [4.59, 8.07, 9.801], [10.32, 8.899, 12.895], [8.092, 7.309, 8.373], [8.285, 1.888, 9.773], [1.454, 4.614, 13.917], [6.658, 3.685, 10.969], [3.715, 9.208, 7.63], [6.559, 5.95, 14.784], [6.836, 7.967, 10.756], [5.203, 6.975, 5.988], [6.449, 5.222, 13.296], [8.313, 3.641, 7.957], [8.14, 1.896, 13.523], [9.33, 9.699, 11.786], [0.012, 2.103, 7.982], [9.19, 8.67, 10.487], [4.516, 6.73, 7.428], [3.172, 1.799, 6.108], [5.078, 5.465, 5.363], [3.427, 1.845, 7.719], [1.297, 6.902, 12.848], [10.063, 3.811, 9.895], [3.462, 0.288, 5.552], [4.916, 3.97, 7.675], [5.925, 0.287, 14.037], [6.443, 1.166, 11.542], [9.313, 2.744, 8.85], [2.342, 5.629, 13.029], [0.502, 9.185, 8.29], [10.323, 2.597, 17.866], [4.32, 4.242, 23.878], [1.843, 2.486, 25.636], [4.652, 5.991, 25.69], [9.902, 2.484, 25.69], [1.843, 5.989, 25.636], [0.168, 7.851, 19.94], [6.985, 4.046, 21.557], [3.209, 9.488, 24.163], [7.092, 9.49, 25.634], [5.797, 7.737, 25.264], [0.546, 4.234, 25.265], [4.32, 0.739, 23.879], [1.792, 7.739, 23.677], [0.545, 7.735, 25.264], [7.959, 3.827, 19.785], [3.026, 0.669, 20.034], [0.548, 0.735, 25.266], [8.46, 9.487, 24.163], [0.541, 5.861, 18.148], [5.48, 0.728, 20.072], [9.572, 0.736, 23.878], [4.364, 9.435, 20.246], [7.042, 7.735, 23.677], [0.046, 3.826, 20.423], [1.843, 9.487, 25.636], [0.486, 9.437, 21.808], [7.094, 5.99, 25.637], [8.068, 0.702, 19.796], [3.003, 9.414, 21.991], [4.232, 2.492, 20.21], [5.425, 4.558, 20.367], [5.626, 2.474, 21.768], [1.544, 7.704, 21.506], [1.602, 4.386, 21.537], [3.208, 5.991, 24.163], [5.795, 0.738, 25.265], [4.651, 9.488, 25.69], [7.09, 2.487, 25.635], [0.777, 4.18, 17.176], [9.573, 9.578, 20.308], [9.903, 5.985, 25.688], [1.792, 4.238, 23.68], [5.002, 2.583, 18.412], [8.459, 2.485, 24.164], [8.459, 5.986, 24.162], [4.649, 2.491, 25.691], [8.265, 9.593, 22.031], [2.644, 2.497, 21.962], [2.82, 7.802, 19.788], [9.57, 4.234, 23.879], [5.175, 9.278, 18.397], [3.209, 2.49, 24.163], [7.042, 0.737, 23.678], [0.081, 1.021, 20.543], [5.794, 4.239, 25.266], [9.412, 2.39, 19.613], [7.04, 4.239, 23.68], [7.867, 5.959, 21.843], [1.792, 0.74, 23.678], [9.57, 7.737, 23.876], [6.979, 7.893, 21.568], [8.225, 2.425, 22.017], [3.011, 6.02, 21.922], [6.879, 0.775, 21.568], [2.857, 4.221, 19.918], [4.321, 7.74, 23.876], [9.902, 9.485, 25.69], [1.747, 0.592, 21.578], [0.432, 6.033, 21.697], [4.04, 5.981, 19.943], [5.354, 7.42, 20.509], [4.735, 6.038, 18.077], [9.982, 4.336, 15.715], [7.762, 9.415, 17.181], [5.971, 4.84, 15.837], [10.028, 5.916, 14.159], [10.304, 8.422, 16.175], [8.094, 8.114, 19.945], [8.939, 2.329, 15.582], [2.612, 2.591, 14.477], [9.604, 0.331, 15.946], [9.334, 6.002, 19.812], [0.989, 10.214, 14.832], [8.102, 6.348, 14.876], [7.53, 2.36, 17.217], [3.794, 5.941, 16.008], [5.669, 7.294, 15.329], [6.471, 4.222, 17.941], [10.386, 2.494, 12.297], [2.935, 0.56, 15.143], [2.155, 2.505, 12.124], [5.742, 9.531, 21.785], [3.644, 6.015, 13.836], [4.414, 9.206, 14.273], [2.55, 3.967, 16.337], [10.174, 9.758, 18.315], [2.694, 7.761, 16.31], [6.384, 0.704, 18.071], [1.26, 7.935, 17.891], [6.503, 7.638, 17.673], [7.751, 6.011, 18.246]]}, "structure_after_r2SCAN": {"cell_angstrom": [10.5, 10.5, 31.0], "elements": "Si Si O O O O Si Si O Si Si Si O O Si O O O O O Si Si Si O Si Si O O Si Si O Si O O O O O Si Si O O O O O O O O O O O Si O Si O O O Si O O O Si O O O O O O O O Si Si O O O O O O O O Hf Hf O Hf Hf O O Hf O O Hf Hf O O O Hf O O O O O O O Hf O O Hf Hf Hf Hf O O Hf Hf O O O Hf Hf O O O O O O Hf O O Hf Hf O O O O Hf O O Hf O O O Hf O Hf O O O O O Sm O O Sm Sm O Sm Sm O O Sm O Sm Sm O O O O Sm O O O Sm Sm Sm O", "tags": "010100010111011111010101011000001110111100011011101101011010000110011010122222112222222112211212121211111112222112212221112122121212211111221111111111111111111111111111111111", "positions_angstrom": [[0.085, 1.847, 6.38], [0.996, 7.99, 9.386], [5.733, 1.923, 9.043], [10.193, 4.913, 12.198], [9.48, 2.924, 5.749], [9.494, 8.159, 6.32], [8.336, 3.964, 6.376], [1.439, 8.586, 12.266], [6.788, 7.422, 6.091], [3.239, 3.698, 11.398], [6.771, 2.187, 10.296], [9.281, 9.181, 16.559], [6.843, 3.628, 5.802], [2.529, 9.35, 13.126], [5.498, 7.698, 11.014], [2.59, 5.186, 11.456], [4.605, 3.816, 12.315], [8.086, 9.943, 12.436], [8.656, 5.58, 6.272], [5.196, 8.563, 12.282], [0.212, 9.227, 6.672], [9.947, 5.342, 10.644], [4.4, 2.756, 8.648], [10.194, 0.612, 11.204], [8.275, 7.118, 6.752], [8.264, 7.512, 9.959], [1.506, 8.798, 10.701], [4.267, 8.167, 5.309], [3.259, 9.254, 6.059], [3.869, 7.798, 8.428], [1.657, 8.867, 5.948], [5.261, 3.991, 6.063], [0.831, 1.692, 14.291], [8.475, 6.029, 10.598], [0.269, 6.524, 9.809], [4.216, 2.88, 5.438], [5.411, 6.053, 11.032], [7.234, 0.745, 12.958], [5.902, 4.741, 11.816], [3.585, 3.347, 9.882], [1.594, 2.156, 5.831], [10.28, 0.24, 6.184], [2.362, 7.375, 8.856], [4.598, 8.137, 9.775], [10.478, 9.11, 12.823], [8.092, 7.309, 8.373], [8.284, 1.86, 9.74], [1.992, 4.932, 14.071], [6.714, 3.746, 10.81], [3.715, 9.208, 7.63], [6.645, 5.664, 14.714], [6.966, 8.134, 10.566], [5.203, 6.975, 5.988], [6.652, 5.245, 13.134], [8.313, 3.641, 7.957], [8.374, 1.89, 13.382], [9.473, 9.775, 11.652], [0.012, 2.103, 7.982], [9.373, 8.639, 10.443], [4.516, 6.73, 7.428], [3.172, 1.799, 6.108], [5.078, 5.465, 5.363], [3.427, 1.845, 7.719], [1.313, 7.031, 12.758], [10.038, 3.821, 9.926], [3.462, 0.288, 5.552], [4.916, 3.97, 7.675], [6.203, 0.322, 14.121], [6.46, 1.28, 11.591], [9.313, 2.744, 8.85], [2.525, 5.922, 12.9], [0.502, 9.185, 8.29], [10.543, 2.061, 17.61], [4.188, 3.806, 23.599], [1.711, 2.05, 25.357], [4.52, 5.555, 25.411], [9.77, 2.048, 25.411], [1.711, 5.553, 25.357], [0.05, 7.471, 19.749], [6.864, 3.615, 21.291], [3.077, 9.052, 23.884], [6.96, 9.054, 25.355], [5.665, 7.301, 24.985], [0.414, 3.798, 24.986], [4.188, 0.303, 23.6], [1.66, 7.303, 23.398], [0.413, 7.299, 24.985], [7.895, 3.401, 19.602], [2.894, 0.219, 19.749], [0.416, 0.299, 24.986], [8.328, 9.051, 23.884], [0.813, 5.521, 18.058], [5.355, 0.307, 19.815], [9.44, 0.3, 23.599], [4.265, 9.011, 20.004], [6.91, 7.299, 23.398], [0.004, 3.4, 19.966], [1.711, 9.051, 25.357], [0.366, 9.042, 21.572], [6.962, 5.554, 25.358], [7.95, 0.244, 19.548], [2.879, 9.004, 21.731], [4.117, 2.031, 19.921], [5.308, 4.132, 20.058], [5.496, 2.052, 21.477], [1.426, 7.291, 21.263], [1.494, 3.932, 21.217], [3.076, 5.555, 23.884], [5.663, 0.302, 24.986], [4.519, 9.052, 25.41], [6.958, 2.051, 25.356], [1.134, 3.727, 17.321], [9.448, 9.192, 20.049], [9.771, 5.549, 25.408], [1.66, 3.802, 23.401], [4.884, 2.121, 18.121], [8.327, 2.049, 23.885], [8.327, 5.55, 23.883], [4.517, 2.055, 25.412], [8.16, 9.148, 21.76], [2.53, 2.074, 21.66], [2.742, 7.41, 19.586], [9.438, 3.798, 23.6], [5.021, 8.881, 18.17], [3.077, 2.054, 23.884], [6.91, 0.301, 23.399], [-0.043, 0.602, 20.206], [5.662, 3.803, 24.987], [9.249, 1.926, 19.139], [6.908, 3.803, 23.401], [7.758, 5.538, 21.595], [1.66, 0.304, 23.399], [9.438, 7.301, 23.596], [6.884, 7.457, 21.28], [8.076, 1.987, 21.786], [2.903, 5.543, 21.622], [6.77, 0.353, 21.295], [2.723, 3.77, 19.539], [4.189, 7.304, 23.597], [9.77, 9.049, 25.41], [1.596, 0.175, 21.286], [0.355, 5.579, 21.47], [3.923, 5.557, 19.65], [5.262, 6.963, 20.247], [4.618, 5.708, 17.819], [10.434, 4.098, 15.791], [7.692, 9.075, 16.812], [5.842, 4.473, 15.524], [10.24, 5.915, 14.425], [10.151, 7.942, 15.89], [7.936, 7.744, 19.622], [9.234, 2.127, 15.506], [2.983, 2.39, 14.403], [9.657, -0.03, 15.682], [9.317, 5.502, 19.58], [1.3, 9.967, 14.919], [8.179, 5.858, 15.086], [7.829, 1.992, 17.34], [3.696, 5.82, 15.645], [5.811, 7.016, 15.262], [6.352, 3.833, 17.693], [10.497, 2.472, 12.235], [3.287, 0.385, 15.221], [2.312, 2.616, 12.122], [5.643, 9.093, 21.517], [3.833, 6.601, 13.496], [4.608, 9.029, 14.23], [2.794, 3.675, 16.311], [10.051, 9.336, 18.021], [2.567, 7.808, 15.919], [6.276, 0.295, 17.728], [1.24, 7.664, 17.705], [6.528, 7.265, 17.559], [7.743, 5.518, 18.024]]}, "notes_on_the_results": {"known_limit": "Where our DFT code holds a lanthanide's 4f shell in the core, it uses pslibrary's PAW files with an added f projector. That projector was set by agreement with VASP, so a repeat in VASP isn't wholly independent. "}, "run_times": ["melt and quench of 2 cells with the learned potential PET-MAD, 64 runs (174 atoms): 2,109 to 6,602 s each on 4 vCPUs (AMD EPYC, Intel Xeon).", "r²SCAN relaxation in our DFT code, 126 runs (174 atoms): 210 to 1,578 s each on 16 vCPUs (AMD EPYC, Intel Xeon).", "HSE06 single point in our DFT code, 4 runs (174 atoms): 785 to 1,140 s each on 16 vCPUs (AMD EPYC, Intel Xeon)."]}